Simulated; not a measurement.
{"material": "amorphous SiO₂/largely crystalline HfO₂ with an oxide layer of 75% Sr and 25% Te", "family": "dipole layers between amorphous silica and largely crystalline hafnia", "design": {"dopant": "Te", "codopant": "Sr", "share": 75}, "added_cations_1e14_per_cm2": {"Sr": 5.44, "Te": 1.81}, "method": "Learned potentials made this structure. NEP89 quenched the two films, and PET-MAD relaxed them, and then, with every mass set to 25 u, melted the middle of the stack at 5000 K, held it at 3200 K for 4.5 ps, cooled it to 1400 K in 9 ps and then to 100 K, and relaxed it. r²SCAN at 500 eV (PAW, Γ point, dipole correction) then relaxed it for up to 12 steps, towards 0.12 eV/Å. Atoms tagged 0 stayed where the potentials put them, and those tagged 2 moved as one body. The undoped stacks' and crystalline oxides' values were calculated beforehand in the DFT code, with the same PAW files. A threshold shift is the vacuum step of a blank, which is the same stack with a layer of HfO₂, less this stack's.", "check_against_measurements": "This method missed its check: for six elements, differences between mean shifts were 0.32 V off, where 0.25 was allowed and predicting no change gives 0.44. That supports a large change's direction, and not its size. The other quantities are unchecked. Measured with Sr alone, in other stacks: the most negative of five caps of unknown dose (Kirsch et al., Applied Physics Letters, 2008), whose shifts were 0.25 to 0.6 V in size (Sivasubramani et al., VLSI Symposium 2007). No measured shift was compared for Te.", "limits": "There is no silicon channel, gate metal or fixed charge, and the layer was put at the interface by hand. The potentials have no explicit long-range electrostatics. PET-MAD's energies favour large dipoles more than r²SCAN's do, so it probably exaggerates differences between layers. The slab's free faces can set its gap. The melt's height is fixed by an assumed volume for each oxide, which the added thickness mostly repeats.", "note": "This is one small glass. Its step scatters from glass to glass by 0.6 to 1.2 V, depending on the layer, so only the mean of many is a prediction. A state's shares are as the DFT code divides it among the atoms, and another division would give other shares.", "zero_of_the_shifts": "The blank only adds HfO₂ to HfO₂, which should shift nothing, yet its vacuum step lies 0.26 ± 0.05 V from that of the stack with no layer, for an unknown cause. So the zero of these shifts is unsure by about that much, and those from the blank were mostly more negative than the measured ones.", "threshold_shift_of_all_cells_V": {"mean": -1.175, "standard_error": 0.09, "cells": 128, "mean_from_the_stack_with_no_layer": -0.911}, "r2SCAN": {"vacuum_step_hafnia_less_silica_eV": 0.987, "slab_gap_eV": 3.114, "highest_filled_state_shares": {"O": 0.95, "Si": 0.0, "Hf": 0.05, "Sr": 0.0, "Te": 0.0}, "lowest_empty_state_shares": {"O": 0.63, "Si": 0.34, "Hf": 0.0, "Sr": 0.03, "Te": 0.0}, "threshold_shift_V": -2.546, "largest_force_left_eV_per_angstrom": 0.116, "dopants": {"Sr": {"effective_coordination_number": 5.53, "oxygen_bond_angstrom": 2.549, "share_of_its_oxygens_on_Si": 0.38, "share_of_its_oxygens_on_Hf": 0.62}, "Te": {"effective_coordination_number": 2.98, "oxygen_bond_angstrom": 1.87, "share_of_its_oxygens_on_Si": 0.0, "share_of_its_oxygens_on_Hf": 0.83}}, "Si_O_Si_bridges": 45, "oxygens_on_one_Si": 7, "O_O_bonds": 0}, "structure_from_the_learned_potentials": {"cell_angstrom": [10.5, 10.5, 29.0], "elements": "O O Si O O O O Si Si O O Si O O O Si O O Si Si Si O O Si O O O Si O O Si Si O O O O O Si Si O O O Si Si O O Si O O Si O O O O O O O O O Si O Si Si O O O O Si Si O O Si O Hf O Hf O Hf Hf O O Hf Hf O O O O Hf O O O O O O O Hf O Hf O Hf O Hf O O Hf O O Hf O O O Hf O Hf O O O O O Hf O O O Hf O O O O Hf Hf O Hf Hf Hf O O O Hf O O O O O Hf Sr Te O O O Sr O Sr O O Te Sr O Sr O O O Sr", "tags": "011101000101001110010010000011001100010010101110111010100001101011110111112211121121222211222112111112122111222222221111121112121221121222211222111111111111111111", "positions_angstrom": [[2.293, 9.936, 6.993], [7.949, 0.4, 9.663], [7.538, 7.76, 11.569], [2.445, 6.069, 10.079], [10.026, 10.475, 7.199], [8.186, 5.311, 10.06], [7.614, 9.796, 5.89], [3.198, 8.731, 6.399], [0.568, 2.601, 8.466], [4.746, 2.222, 11.821], [9.346, 1.275, 5.102], [4.227, 0.652, 11.586], [1.461, 1.271, 8.474], [9.196, 4.045, 5.233], [6.922, 3.033, 13.76], [6.621, 5.74, 9.662], [7.009, 8.898, 12.538], [6.15, 9.936, 8.045], [1.002, 10.329, 7.893], [8.376, 2.722, 13.1], [3.392, 6.002, 7.275], [3.493, 7.612, 7.552], [9.073, 2.096, 14.434], [0.441, 7.893, 5.599], [5.853, 1.203, 6.084], [0.282, 7.858, 7.24], [1.754, 5.787, 7.342], [6.083, 5.442, 6.541], [9.007, 4.031, 12.394], [5.278, 0.198, 10.39], [0.398, 6.431, 8.051], [9.341, 2.633, 6.022], [5.731, 4.525, 10.316], [3.265, 3.626, 10.552], [2.081, 8.043, 5.327], [0.166, 2.857, 6.924], [4.703, 9.292, 5.917], [2.695, 4.616, 9.449], [6.062, 10.117, 6.429], [10.09, 9.16, 5.018], [4.531, 4.831, 12.591], [6.029, 2.026, 8.544], [3.694, 6.216, 13.085], [9.2, 10.286, 5.793], [0.956, 9.441, 9.213], [1.301, 3.906, 9.016], [1.288, 9.863, 10.778], [9.614, 5.577, 7.455], [10.454, 0.282, 11.084], [4.654, 3.784, 11.346], [9.798, 2.266, 9.478], [6.267, 6.156, 7.984], [7.87, 6.36, 12.424], [4.55, 5.86, 6.074], [2.679, 0.24, 11.078], [10.116, 6.56, 5.087], [7.469, 5.895, 5.768], [5.995, 3.833, 6.545], [8.076, 2.392, 7.002], [6.344, 0.569, 9.258], [4.472, 10.417, 13.002], [9.087, 5.544, 5.878], [9.19, 1.169, 10.543], [3.85, 4.76, 8.245], [1.359, 8.389, 11.43], [10.44, 5.938, 11.703], [6.482, 7.221, 10.35], [1.254, 6.748, 11.095], [6.465, 2.39, 7.027], [8.377, 1.686, 11.823], [0.258, 6.854, 9.54], [8.932, 5.408, 11.576], [0.821, 7.724, 19.123], [6.281, 3.248, 18.3], [4.604, 0.539, 21.973], [8.096, 1.801, 23.552], [2.497, 9.76, 16.338], [2.569, 8.826, 18.433], [2.915, 3.536, 18.261], [6.342, 2.952, 23.981], [2.579, 3.116, 16.4], [8.05, 0.598, 19.795], [9.842, 4.386, 22.45], [1.638, 2.326, 19.147], [4.603, 5.789, 21.967], [9.849, 0.51, 23.926], [1.093, 0.544, 21.968], [4.598, 7.048, 23.549], [0.949, 10.127, 18.287], [7.203, 7.56, 15.198], [9.852, 8.202, 23.979], [8.099, 8.517, 22.166], [4.601, 8.516, 22.16], [6.352, 9.855, 20.349], [8.181, 9.992, 18.161], [4.597, 1.801, 23.552], [7.88, 2.055, 17.457], [4.671, 5.87, 19.869], [9.626, 1.824, 19.862], [7.34, 1.812, 15.557], [6.221, 7.001, 19.529], [1.094, 1.802, 23.551], [2.796, 10.106, 20.26], [1.093, 3.268, 22.159], [1.095, 7.052, 23.546], [8.652, 7.248, 18.611], [6.351, 0.135, 15.212], [1.247, 5.928, 19.803], [6.353, 0.511, 23.924], [4.596, 3.263, 22.157], [2.846, 5.759, 23.911], [9.849, 9.638, 22.452], [8.092, 5.794, 21.968], [2.845, 4.382, 22.447], [8.094, 3.267, 22.161], [1.088, 5.792, 21.966], [4.678, 8.406, 15.605], [2.866, 4.637, 20.308], [2.44, 7.249, 16.902], [9.788, 8.8, 18.284], [1.337, 4.929, 18.087], [2.846, 8.199, 23.977], [4.433, 9.721, 18.273], [4.747, 0.479, 19.802], [9.893, 5.016, 20.203], [6.347, 5.759, 23.925], [3.195, 7.191, 19.558], [6.346, 8.201, 23.982], [5.686, 9.096, 13.936], [6.352, 9.634, 22.455], [8.104, 0.544, 21.97], [0.846, 0.754, 19.926], [7.928, 5.838, 19.761], [6.345, 4.386, 22.451], [7.754, 4.615, 18.208], [9.844, 2.953, 23.979], [2.846, 0.51, 23.919], [8.098, 7.049, 23.553], [2.845, 2.95, 23.977], [4.687, 4.703, 18.206], [9.757, 9.767, 20.323], [1.098, 8.518, 22.155], [9.843, 5.76, 23.921], [2.849, 9.634, 22.452], [1.461, 5.074, 15.581], [2.808, 8.193, 15.331], [6.441, 1.821, 19.76], [9.544, 5.787, 15.298], [4.341, 2.017, 18.466], [3.977, 1.159, 16.128], [5.859, 3.02, 16.234], [6.025, 5.082, 14.805], [6.299, 4.508, 20.352], [2.208, 6.312, 12.485], [9.088, 7.516, 14.796], [9.878, 3.4, 18.137], [8.85, 8.269, 10.878], [8.64, 8.501, 8.729], [3.543, 5.929, 14.686], [4.684, 7.488, 12.995], [9.838, 8.455, 16.269], [6.437, 8.44, 17.6]]}, "structure_after_r2SCAN": {"cell_angstrom": [10.5, 10.5, 29.0], "elements": "O O Si O O O O Si Si O O Si O O O Si O O Si Si Si O O Si O O O Si O O Si Si O O O O O Si Si O O O Si Si O O Si O O Si O O O O O O O O O Si O Si Si O O O O Si Si O O Si O Hf O Hf O Hf Hf O O Hf Hf O O O O Hf O O O O O O O Hf O Hf O Hf O Hf O O Hf O O Hf O O O Hf O Hf O O O O O Hf O O O Hf O O O O Hf Hf O Hf Hf Hf O O O Hf O O O O O Hf Sr Te O O O Sr O Sr O O Te Sr O Sr O O O Sr", "tags": "011101000101001110010010000011001100010010101110111010100001101011110111112211121121222211222112111112122111222222221111121112121221121222211222111111111111111111", "positions_angstrom": [[2.293, 9.936, 6.993], [7.905, 0.435, 9.684], [7.375, 7.834, 11.485], [2.379, 6.087, 10.051], [10.026, 10.475, 7.199], [8.113, 5.315, 10.054], [7.614, 9.796, 5.89], [3.198, 8.731, 6.399], [0.568, 2.601, 8.466], [4.69, 2.193, 11.726], [9.346, 1.275, 5.102], [4.115, 0.652, 11.491], [1.461, 1.271, 8.474], [9.196, 4.045, 5.233], [6.654, 3.068, 13.632], [6.558, 5.747, 9.655], [6.747, 8.979, 12.376], [6.15, 9.936, 8.045], [1.002, 10.329, 7.893], [8.169, 2.78, 13.133], [3.392, 6.002, 7.275], [3.493, 7.612, 7.552], [8.738, 2.165, 14.53], [0.441, 7.893, 5.599], [5.853, 1.203, 6.084], [0.282, 7.858, 7.24], [1.754, 5.787, 7.342], [6.083, 5.442, 6.541], [8.848, 4.103, 12.476], [5.189, 0.173, 10.325], [0.398, 6.431, 8.051], [9.341, 2.633, 6.022], [5.671, 4.539, 10.313], [3.216, 3.632, 10.537], [2.081, 8.043, 5.327], [0.166, 2.857, 6.924], [4.703, 9.292, 5.917], [2.672, 4.632, 9.446], [6.062, 10.117, 6.429], [10.09, 9.16, 5.018], [4.417, 4.796, 12.578], [6.029, 2.026, 8.544], [3.557, 6.16, 13.063], [9.2, 10.286, 5.793], [0.888, 9.428, 9.192], [1.286, 3.919, 8.988], [1.206, 9.852, 10.756], [9.614, 5.577, 7.455], [10.379, 0.27, 11.079], [4.606, 3.774, 11.346], [9.792, 2.266, 9.473], [6.267, 6.156, 7.984], [7.684, 6.43, 12.336], [4.55, 5.86, 6.074], [2.574, 0.258, 10.955], [10.116, 6.56, 5.087], [7.469, 5.895, 5.768], [5.995, 3.833, 6.545], [8.076, 2.392, 7.002], [6.312, 0.57, 9.265], [4.216, 10.429, 12.907], [9.087, 5.544, 5.878], [9.142, 1.205, 10.562], [3.85, 4.76, 8.245], [1.282, 8.378, 11.413], [10.293, 5.983, 11.702], [6.388, 7.258, 10.246], [1.152, 6.731, 11.086], [6.465, 2.39, 7.027], [8.352, 1.761, 11.837], [0.195, 6.85, 9.535], [8.785, 5.445, 11.597], [0.087, 7.863, 18.74], [5.5, 3.364, 18.045], [3.831, 0.67, 21.516], [7.323, 1.932, 23.095], [1.777, 9.962, 15.774], [1.816, 8.976, 18.018], [2.184, 3.669, 17.795], [5.569, 3.083, 23.524], [1.943, 3.228, 15.931], [7.312, 0.83, 19.319], [9.069, 4.518, 21.993], [0.884, 2.461, 18.64], [3.83, 5.92, 21.511], [9.076, 0.642, 23.469], [0.319, 0.675, 21.512], [3.825, 7.18, 23.092], [0.224, 10.267, 17.844], [6.731, 7.706, 14.991], [9.078, 8.333, 23.522], [7.326, 8.648, 21.709], [3.828, 8.647, 21.704], [5.598, 9.982, 19.842], [7.477, 10.162, 17.697], [3.824, 1.932, 23.095], [7.183, 2.154, 17.414], [3.893, 6.008, 19.43], [8.921, 2.005, 19.482], [6.857, 1.811, 15.453], [5.469, 7.12, 19.189], [0.32, 1.933, 23.094], [2.033, 10.233, 19.827], [0.32, 3.399, 21.702], [0.322, 7.183, 23.089], [7.87, 7.408, 18.171], [5.988, 0.122, 15.063], [0.504, 6.051, 19.35], [5.579, 0.642, 23.467], [3.823, 3.394, 21.7], [2.072, 5.89, 23.454], [9.076, 9.77, 21.996], [7.318, 5.926, 21.512], [2.071, 4.513, 21.99], [7.32, 3.398, 21.704], [0.314, 5.923, 21.509], [4.086, 8.628, 15.347], [2.116, 4.76, 19.849], [1.778, 7.45, 16.458], [9.048, 8.952, 17.953], [0.649, 5.093, 17.605], [2.073, 8.33, 23.52], [3.637, 9.914, 17.824], [3.989, 0.615, 19.399], [9.129, 5.151, 19.7], [5.574, 5.89, 23.468], [2.446, 7.33, 19.113], [5.573, 8.332, 23.526], [5.411, 9.049, 13.824], [5.578, 9.765, 21.998], [7.331, 0.675, 21.514], [0.108, 0.911, 19.481], [7.171, 5.962, 19.281], [5.572, 4.517, 21.995], [6.917, 4.82, 17.641], [9.07, 3.084, 23.522], [2.073, 0.641, 23.462], [7.324, 7.18, 23.096], [2.072, 3.082, 23.52], [3.952, 4.842, 17.756], [8.994, 9.94, 19.866], [0.325, 8.65, 21.698], [9.069, 5.891, 23.464], [2.076, 9.766, 21.995], [1.01, 5.239, 15.092], [2.264, 8.39, 14.927], [5.638, 1.97, 19.512], [9.001, 5.918, 15.094], [3.623, 2.182, 18.085], [3.376, 1.273, 15.708], [5.276, 2.951, 15.944], [5.773, 5.155, 15.005], [5.552, 4.611, 19.871], [2.055, 6.214, 12.446], [8.618, 7.645, 14.565], [9.182, 3.585, 17.689], [8.728, 8.327, 10.852], [8.609, 8.49, 8.713], [3.362, 5.918, 14.636], [4.481, 7.454, 12.839], [9.352, 8.623, 15.96], [5.696, 8.643, 17.376]]}, "run_times": ["melt and quench of 2 cells with the learned potential PET-MAD, 64 runs (162 atoms): 2,706 to 5,179 s each on 4 vCPUs (AMD EPYC, Intel Xeon).", "r²SCAN relaxation, 128 runs (162 atoms): 121 to 1,333 s each on 16 vCPUs (AMD EPYC, Intel Xeon).", "HSE06 single point, 4 runs (162 atoms): 609 to 1,243 s each on 16 vCPUs (AMD EPYC, Intel Xeon)."]}